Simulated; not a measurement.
{"what": "The passage of one Cr atom through graphene with a single C vacancy, at 6% biaxial tension.", "series": ["Metals through graphene with a single C vacancy, at 6% biaxial tension (the metal changes)", "Cr through graphene with a single C vacancy, under biaxial tension (the strain changes)"], "method": "Plane-wave PAW DFT in our DFT code, with a smooth cutoff about 480 eV, Gaussian smearing of 0.05 eV, a dipole correction and a search for lower electronic states at each minimum and top. Structures, and every value that names no other method, are from r²SCAN+rVV10 on a shifted 2×2 k-mesh, at its own lattice constant. The values of HSE06+rVV10, rev-vdW-DF2, RPBE are single points at those structures, and not their own minima or saddles. HSE06's rVV10 has our DFT code's own fitted damping. RPBE has no dispersion. Each value under energies includes the change that r²SCAN+rVV10 gave on a shifted 4×4 k-mesh. The periodic cell is neutral, with one guest, and the sheet free-standing, with no substrate, metal film or field. Energies are static, with no zero-point or thermal terms, and with collinear spin and no spin–orbit coupling.", "search": "The learned potential PET-MAD-S 1.6 proposed the structures: it dropped the atom on up to ten spots of each face (or of one, where they're alike) and put it at 16 random places in the sheet, all within 2.3 Å of the defect's middle, and relaxed 1 way through, of which 1 had its minima relaxed in DFT. The minima and tops given here were then relaxed in r²SCAN+rVV10, with every atom free and the cell fixed, the tops by a climbing elastic band. The atom was also dropped into the widest channel in r²SCAN+rVV10 itself. The path is the lowest over all those hops, which may be joined through copies by symmetry. Hops that looked far lower than the highest weren't climbed. No path was tried on which the atom stays behind in place of one of the sheet's, so a lower route may exist.", "lab_check": "The barriers are unchecked, as we found no measured one for a metal's passage through a known opening. Against related measurements, mostly on supported sheets or bulk crystals, r²SCAN+rVV10 missed two of our marks. Taking a top under the free atom's energy plus 0.3 eV as passable, it gave 4 of 5 reported outcomes (3 of them inferred with DFT's help), but not the only one that was blocked, Au at bilayer silica. For K on graphene it gave a binding 46% (0.46 eV) stronger, and a height just over 7% lower, than those on graphite, against marks of 25% and 7%. It met our marks on 6 bond lengths in graphene's holes (1.2% off on average; 4 are EXAFS fits of N-doped carbon powders) and on adatoms' sites and magnetism (5 of 6 right, but not Co's site).", "known_errors": "The search can miss a lower path or minimum. A second one, with other random starts and twice the effort, moved 5 of 58 random cases' barriers by over 0.1 eV: one down by 0.4 eV (53%), and four up by 8 to 14%. Another learned potential led DFT to a barrier over 0.1 eV lower in 2 of 27 (by 4 to 5%), and to such a deeper minimum in 1 of 28 (by 7% of its binding). Cells about twice as large moved 10 barriers by 0.05 eV on average (1.5% of their mean, but 45% of the smallest), and their binding energies by up to 7%, though the cases that depend most on the k-mesh weren't among them. In 4 cases VASP, on the same structures, differed by up to 0.02 eV in the barrier (at most 8%) and up to 0.13 eV in the binding energy (29% of that one).", "definitions": "A minimum counts if the guest has pulled none of the sheet's atoms from its place and lies within 3.1 Å of the defect's axis, or else only where no other was found. A landing is the lowest such one that an atom dropped from that side relaxed into, which can lie within the sheet, or at which the proposed paths stopped at over 0.5 Å from the middle on that side, if the way from there has the same top. A barrier is the path's top over that landing, so it leaves out the energy to get away again afterwards. The binding energy is the free atom's and the empty sheet's, less that of the deepest minimum that counts, which needn't lie on the path. A height is over the sheet's middle plane, as that lies about the atom. The solid metal is antiferromagnetic bcc Cr.", "empty_sheet": {"cell": "C71", "unstrained_lattice_constant_A": 2.455, "faces_are_alike": true, "widest_straight_channel_radius_to_the_nuclei_A": 1.75, "buckling_A": 0.0, "cell_moment_muB": {"r²SCAN+rVV10": 2.0, "HSE06+rVV10": 2.0, "rev-vdW-DF2": 2.0, "RPBE": 2.0}, "work_function_of_the_upper_face_eV": 4.76, "about": "This is the lowest form that was found from starts near the plain cut. One whose atoms have hopped to other sites could be lower.", "largest_move_as_the_opening_relaxed_A": 0.28}, "free_atom_moment_muB": {"r²SCAN+rVV10": 6.0, "HSE06+rVV10": 6.0, "rev-vdW-DF2": 6.0, "RPBE": 6.0}, "outcome": "In r²SCAN+rVV10 the opening holds the atom 6.2 eV more tightly than the perfect sheet does, so getting away costs more than passing.", "energies": {"barrier_from_above_eV": {"r²SCAN+rVV10": 1.08, "HSE06+rVV10": 1.02, "rev-vdW-DF2": 1.09, "RPBE": 1.22}, "binding_energy_eV": {"r²SCAN+rVV10": 7.05, "HSE06+rVV10": 6.84, "rev-vdW-DF2": 7.58, "RPBE": 6.84}, "top_over_the_free_atom_eV": {"r²SCAN+rVV10": -5.96, "HSE06+rVV10": -5.82, "rev-vdW-DF2": -6.49, "RPBE": -5.62}, "deepest_minimum_over_the_solid_metal_eV": {"r²SCAN+rVV10": -3.3}, "top_over_the_solid_metal_eV": {"r²SCAN+rVV10": -2.21}, "deepest_minimum_over_an_adatom_on_the_perfect_sheet_eV": {"r²SCAN+rVV10": -6.25, "HSE06+rVV10": -6.12, "rev-vdW-DF2": -6.75, "RPBE": -6.52}, "top_over_an_adatom_on_the_perfect_sheet_eV": {"r²SCAN+rVV10": -5.17, "HSE06+rVV10": -5.1, "rev-vdW-DF2": -5.66, "RPBE": -5.3}}, "agreement": {"barrier_from_above": "The 4 functionals span 0.20 eV (19% of r²SCAN+rVV10's value), and agree on the sign.", "binding_energy": "The 4 functionals span 0.74 eV (10% of r²SCAN+rVV10's value), and agree on the sign.", "top_over_the_free_atom": "The 4 functionals span 0.87 eV (15% of r²SCAN+rVV10's value), and agree on the sign."}, "rates": {"about": "log₁₀ of the passages a second of an atom at the upper landing, by Arrhenius's law with an assumed, and not calculated, attempt frequency of 10¹³ per second. It leaves out getting away on the far side, and the atom's leaving by easier ways.", "at_100_C": {"r²SCAN+rVV10": -1.6, "HSE06+rVV10": -0.8, "rev-vdW-DF2": -1.7, "RPBE": -3.5, "spread_in_decades": 2.7}, "at_400_C": {"r²SCAN+rVV10": 4.9, "HSE06+rVV10": 5.4, "rev-vdW-DF2": 4.8, "RPBE": 3.9, "spread_in_decades": 1.5}}, "landing_from_above": {"height_A": 0.85, "nearest_neighbours_A": {"C": [1.89, 1.9, 1.9]}, "guest_hirshfeld_moment_muB": 2.57, "guest_bader_charge_e": 1.26, "largest_move_of_a_sheet_atom_A": 0.13, "cell_moment_muB": {"r²SCAN+rVV10": 2.0, "HSE06+rVV10": 2.0, "rev-vdW-DF2": 2.0, "RPBE": 2.0}, "work_function_of_the_upper_face_eV": 4.43}, "top_of_the_path": {"height_A": -0.0, "nearest_neighbours_A": {"C": [1.83, 1.83, 1.83]}, "guest_hirshfeld_moment_muB": 2.62, "guest_bader_charge_e": 1.21, "largest_move_of_a_sheet_atom_A": 0.09, "cell_moment_muB": {"r²SCAN+rVV10": 2.0, "HSE06+rVV10": 2.0, "rev-vdW-DF2": 2.05, "RPBE": 2.01}, "work_function_of_the_upper_face_eV": 4.82, "energy_of_bending_the_sheet_alone_eV": 0.33}, "path": {"about": "From above to below, in r²SCAN+rVV10, without the finer mesh. Energies count from the landing from above, and the images' include the smearing's entropy.", "steps": [{"minimum_eV": 0.0, "height_A": 0.85, "nearest_neighbours_A": {"C": [1.89, 1.9, 1.9]}}, {"hop": "climbed", "top_eV": 1.09, "images_height_A": [0.85, 0.57, -0.0, -0.58, -0.85], "images_eV": [0.0, 0.25, 1.09, 0.24, 0.0], "images_cell_moment_muB": [2.0, 2.0, 2.0, 2.0, 2.0]}, {"minimum_eV": 0.0, "height_A": -0.85, "nearest_neighbours_A": {"C": [1.89, 1.9, 1.9]}}], "crosses_this_far_from_the_axis_A": 0.0}, "structures": {"about": "Cartesian positions in Å, from r²SCAN+rVV10, of the guest and of 24 of the sheet's atoms about its way.", "cell": [[15.612, 0.0, 0.0], [-7.806, 13.521, 0.0], [0.0, 0.0, 14.0]], "empty": ["C 1.52 -0.88 0.00", "C -1.30 2.32 0.00", "C 0.02 1.78 0.00", "C -1.31 3.82 0.00", "C 1.34 -2.29 0.00", "C 2.64 -3.04 0.00", "C 2.65 -0.02 0.00", "C 3.95 -0.77 0.00", "C 1.32 2.34 0.00", "C 2.62 1.53 0.00", "C 0.00 4.55 0.00", "C 1.32 3.83 0.00", "C 3.93 -2.27 0.00", "C 3.90 2.26 0.00", "C -3.96 -0.77 0.00", "C -3.94 -2.28 0.00", "C -2.65 -3.06 0.00", "C -2.66 -0.03 0.00", "C -1.53 -0.91 0.00", "C -3.90 2.25 0.00", "C -2.61 1.51 0.00", "C 0.00 -4.51 0.00", "C -1.36 -2.31 0.00", "C -0.01 -3.04 0.00"], "landing_from_above": ["Cr 0.00 0.00 0.90", "C 1.49 -0.86 0.10", "C -1.32 2.34 0.03", "C 0.00 1.72 0.10", "C -1.32 3.82 0.00", "C 1.37 -2.31 0.03", "C 2.65 -3.05 0.00", "C 2.69 -0.03 0.03", "C 3.97 -0.76 -0.01", "C 1.32 2.34 0.03", "C 2.63 1.52 0.03", "C 0.00 4.55 -0.01", "C 1.32 3.82 -0.01", "C 3.94 -2.28 -0.01", "C 3.91 2.26 0.00", "C -3.97 -0.76 0.00", "C -3.94 -2.28 -0.01", "C -2.65 -3.05 0.00", "C -2.69 -0.03 0.03", "C -1.49 -0.86 0.11", "C -3.91 2.26 0.01", "C -2.63 1.52 0.03", "C 0.00 -4.52 0.01", "C -1.37 -2.31 0.03", "C 0.00 -3.04 0.03"], "top_of_the_path": ["Cr 0.00 0.00 0.00", "C 1.59 -0.92 0.00", "C -1.33 2.39 0.00", "C 0.00 1.83 0.00", "C -1.33 3.85 0.00", "C 1.41 -2.35 0.00", "C 2.67 -3.08 0.00", "C 2.73 -0.04 0.00", "C 4.00 -0.77 0.00", "C 1.33 2.39 0.00", "C 2.65 1.53 0.00", "C 0.00 4.57 0.00", "C 1.33 3.85 0.00", "C 3.96 -2.29 0.00", "C 3.92 2.26 0.00", "C -4.00 -0.77 0.00", "C -3.96 -2.29 0.00", "C -2.67 -3.08 0.00", "C -2.73 -0.04 0.00", "C -1.58 -0.91 0.00", "C -3.92 2.26 0.00", "C -2.65 1.53 0.00", "C 0.00 -4.52 0.00", "C -1.41 -2.35 0.00", "C 0.00 -3.06 0.00"]}, "run_times": ["relaxation with r²SCAN+rVV10 in our DFT code (2 atoms): 4 s on 8 vCPUs (AMD EPYC).", "starting structures, relaxed by the learned potential PET-MAD-S 1.6 (71 atoms): 57 s on 4 vCPUs (AMD EPYC).", "r²SCAN+rVV10 relaxations in our DFT code, with searches for lower electronic states, 17 runs (71 to 72 atoms): 136 to 508 s each on 16 vCPUs (AMD EPYC, Intel Xeon).", "a search for resting places and paths, by the learned potential PET-MAD-S 1.6 (72 atoms): 126 s on 8 vCPUs (AMD EPYC).", "r²SCAN+rVV10 climbing elastic band in our DFT code, with a search for lower electronic states at its top (72 atoms): 1,424 s on 16 vCPUs (Intel Xeon).", "single points in our DFT code, with searches for lower electronic states, by r²SCAN+rVV10, rev-vdW-DF2, RPBE, 4 runs (1 to 72 atoms): 35 to 1,464 s each on 16 vCPUs (AMD EPYC, Intel Xeon).", "HSE06+rVV10 single point in our DFT code, started from r²SCAN+rVV10's, with searches for lower electronic states, 2 runs (72 atoms): 25 to 28 s each on one H100.", "single points in our DFT code, with searches for lower electronic states, by r²SCAN+rVV10 (71 atoms): 135 s on 16 vCPUs (AMD EPYC).", "HSE06+rVV10 single point in our DFT code, started from r²SCAN+rVV10's, with searches for lower electronic states (1 atoms): 17 s on one H200.", "HSE06+rVV10 single point in our DFT code, started from r²SCAN+rVV10's, with searches for lower electronic states (71 atoms): 803 s on 16 vCPUs (Intel Xeon).", "r²SCAN+rVV10 relaxation of the solid metal in our DFT code (2 atoms): 10 s on 8 vCPUs (AMD EPYC)."]}